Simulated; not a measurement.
{"formula": "CsCoCl3", "space_group": "P6_3/mmc", "property": "lattice thermal conductivity", "of": {"temperature_K": 600}, "method": {"name": "the phonons' Boltzmann equation with three-phonon, four-phonon and isotope scattering but none by spins, and wave-like tunnelling between branches, on forces from r²SCAN+U+rVV10", "program": "The DFT code, phono3py 4.13 and FourPhonon 1.3, with our own scripts for the force constants", "known_error": "In our tests near 300 K, some in PBEsol, crystals that were too anharmonic for this method or had imaginary modes came out at 0.3 to 4 times the measured value."}, "notes": ["Those differ slightly, which adds to the error of any difference between the runs, and can by itself fail a check.", "Wavevectors q are in the reciprocal axes of the conventional cell.", "The remaining notes are on the crystal's structure and ground state.", "In our tests on five chlorides and bromides, the gap in r²SCAN with a U was up to 1.5 eV too narrow.", "r²SCAN+U+rVV10 can choose the wrong magnetic order, or give one to a crystal that really has none."], "caution": "Some of these results are doubtful; see the notes after them.", "values": {"conductivity_W_per_m_K": null}, "structure": {"cell": {"a": 7.157, "c": 5.947}, "sites": [["Cs", "2c", "1/3", "2/3", 0.25], ["Co", "2a", 0, 0, 0], ["Cl", "6h", 0.8424, 0.6848, 0.25]], "relaxed_in": "r²SCAN+U+rVV10 (U = 2.3 eV on Co)", "starting_structure": "a measured one from the Crystallography Open Database"}, "ground_state": {"method": "r²SCAN+U+rVV10", "program": "dft", "energy_above_hull_meV_per_atom": 0, "magnetic_order": "antiferromagnetic"}, "notes_on_the_results": {"notes": ["The conductivity isn't settled, since in displacements as large as thermal motion's at 600 K the cubic forces are 37.6% of the harmonic ones, and we trust force constants of the lattice at rest only up to 30%. The fitted force constants give no imaginary phonon.", "Its phonons' widths are on average 10.4% of their frequencies, where we trust this perturbation theory only up to 8%. The solution itself came to 0.83 W/(m K), as a mean over directions. That and the figures below may be far off, and count as no values. In our tests, crystals that were too anharmonic mostly came out at 0.4 to 0.9 times their measured conductivities, but CuI at 4 times. The force constants were fitted to the forces in 34 randomly displaced supercells, with Born charges found by perturbation theory with PBEsol+U, on the crystal as relaxed in that, with a U of 3.32 eV on Co.", "By direction, the solution came to 0.50 W/(m K) in the plane of a and b, and 1.47 along c.", "The forces are those of the antiferromagnetic state that was calculated, at 0 K. Its spins or orbitals then have less symmetry than the crystal, so the fit averages the force constants over their domains, and misses the harmonic forces by 5.3%. Heat that the spins carry is left out, and so is their scattering of phonons. That scattering would lower the lattice's part, above all where the spins are disordered. In our test at 300 K, MnF₂, MnO and MnTe, and NiO and Fe₂O₃ with a U, came out at 0.7 to 1.4 times their measured conductivities, but Cr₂O₃ at 3.4 times.", "The heat capacity is 1.55 MJ/(m³ K). In displacements as large as classical thermal motion's, the cubic forces are 38% of the harmonic ones. The strongest bonds set that figure, which says little of a loosely held atom. Over all the modes, most of which carry little heat, the phonons' widths are on average 10.4% of their frequencies. Four-phonon collisions make 24% of the scattering of those that carry the heat.", "Half of the heat is carried by phonons below 47 cm⁻¹, and nine tenths below 158, in a spectrum that reaches 278. Half is carried by free paths of over 3.7 nm, in modes that hold 3.3% of the heat capacity. Half is carried by phonons that are faster than 2.1 km/s, and half by those that live longer than 1.9 ps. These medians follow whichever modes still carry the heat, so more scattering can raise them. Those figures are of the mean over directions. In the worst one, half of the heat is carried by modes that hold 0.39% of the heat capacity, and the carriers' velocities have a median component that way of 1.3 km/s, and their lifetimes a median of 3.9 ps. In the best, those are 3.1%, 2.3 km/s and 1.4 ps.", "By frequency, in steps of 20 cm⁻¹ from zero, the shares of the heat are 16, 29, 12, 8, 8, 6, 5, 9, 2 and 2%, with 5% above 200. By branch, counted from the lowest at each wavevector, the first 6 carry 15, 19, 17, 2, 2 and 2%, and the other 24 together 43%.", "These are the 8 modes with the largest shares of the heat on this mesh of 891 wavevectors, each with its number of equivalent wavevectors, its frequency, speed and lifetime, and their joint share: branch 3 at q = (1/9, 0, 0), ×6, 19 cm⁻¹, 3.1 km/s, 15 ps, 4.2%; branch 3 at q = (1/9, 0, 1/11), ×12, 24 cm⁻¹, 3.1 km/s, 7.2 ps, 3.6%; branch 2 at q = (1/9, 0, 1/11), ×12, 18 cm⁻¹, 2.1 km/s, 15 ps, 3.4%; branch 2 at q = (1/9, 0, 0), ×6, 11 cm⁻¹, 1.8 km/s, 31 ps, 3.0%; branch 2 at q = (1/9, 1/9, 1/11), ×12, 23 cm⁻¹, 2.3 km/s, 8.8 ps, 1.9%; branch 3 at q = (0, 0, 1/11), ×2, 20 cm⁻¹, 3.8 km/s, 14 ps, 1.8%; branch 1 at q = (1/9, 0, 1/11), ×12, 13 cm⁻¹, 1.7 km/s, 12 ps, 1.7%; branch 2 at q = (2/9, 0, 1/11), ×12, 25 cm⁻¹, 2.3 km/s, 6.4 ps, 1.3%. The modes nearest Γ also stand for the longer waves that the mesh misses, so their shares, and those of the lowest frequencies, depend on the mesh. The four-phonon rates are sampled at random, so the lifetime and share of a mode that is scattered mostly that way can be far off.", "It would be 29% higher without four-phonon scattering, the same with one isotope of each element, and 1% higher by relaxation times. Tunnelling between modes gives 20% of it, or 0.17 W/(m K), which is left out of the shares of the heat above. Our own correction for the longest sound waves, which phono3py's mesh samples poorly, gives 7% of the conductivity. In grains of 100 nm, whose walls scatter every phonon, it is 0.76 W/(m K), or 92% as much. That includes 0.17 W/(m K) of tunnelling, which was calculated again with the walls' scattering added to the modes' widths. Of the heat in those grains, tunnelling aside, half is carried below 56 cm⁻¹ and nine tenths below 159, and the lowest three branches carry 46%. With tunnelling, the conductivity within such a grain is 0.45 W/(m K) along a, 0.45 along b and 1.39 along c. Tunnelling isn't calculated again for the mean values without four-phonon scattering and with one isotope of each element, but is held at 0.17 W/(m K).", "By the fitted force constants, the lowest optical mode at Γ is 48 cm⁻¹, moving the atoms mostly along c, with 100% of its kinetic energy on Cs; and the lowest mode of the waves that double the cell, at M, is 31 cm⁻¹, moving the atoms mostly along c, with 50% of its kinetic energy on Cl, 31% on Co and 19% on Cs. Under 40 cm⁻¹ the fit can be off by tens of cm⁻¹, and can hide a weak instability. A mode can be low because its atoms are heavy, so these shares needn't show which atom is held most loosely.", "At 600 K its phonons are strongly damped. Heat then also shifts their frequencies, which is left out, and can change the value by a third or more.", "A separate calculation of its harmonic spectrum, by frozen waves, found no imaginary mode at its own wavevectors."]}, "run_times": {"this_property": ["Drawing of randomly displaced supercells: 1 s on 4 vCPUs (AMD EPYC).", "r²SCAN+U+rVV10 single point, 5 runs (spin-polarised): from 1.9 min (60 atoms, 2 k-points) to 14 min (100 atoms, 6 k-points) on 16 vCPUs (AMD EPYC), summing to 30 min.", "r²SCAN+U+rVV10 single point, 13 runs (spin-polarised): from 19 min (60 atoms, 2 k-points) to 56 min (80 atoms, 2 k-points) on 16 vCPUs (AMD EPYC), summing to 7.5 h.", "r²SCAN+U+rVV10 single point, 4 runs (spin-polarised): from 34 min to 47 min (both of those: 100 atoms, 2 k-points) on 32 vCPUs (AMD EPYC), summing to 2.7 h.", "r²SCAN+U+rVV10 single point, 16 runs (spin-polarised): from 1.7 min (60 atoms, 2 k-points) to 11 min (100 atoms, 6 k-points) on 16 vCPUs (AMD EPYC), summing to 73 min.", "r²SCAN+U+rVV10 single point, with its SCF unconverged, 4 runs (spin-polarised): from 17 min (60 atoms, 2×2×2 k-mesh) to 22 min (100 atoms, 2 k-points) on 16 vCPUs (AMD EPYC), summing to 81 min.", "PBEsol+U single point, 4 runs (20 atoms, spin-polarised): from 14 s (12 k-points, light settings) to 27 s (16 k-points) on 4 vCPUs (AMD EPYC), summing to 73 s.", "PBEsol+U single point (20 atoms, 80 k-points, spin-polarised): 18 s on 16 vCPUs (AMD EPYC).", "PBEsol+U search for the lowest filling of the orbitals, 2 runs (20 atoms, 6 k-points, spin-polarised, light settings): 12 s to 1.9 min each on 4 vCPUs (AMD EPYC).", "PBEsol+U relaxation (20 atoms, 16 k-points, spin-polarised, 5 steps): 15 s on 16 vCPUs (AMD EPYC).", "PBEsol+U single point with band energies, 2 runs (20 atoms, 80 k-points, spin-polarised): 21 s (bands at 22 k-points) and 33 s (bands at 59 k-points) on 16 vCPUs (AMD EPYC).", "PBEsol+U DFPT permittivity and Born charges with their ground state (20 atoms, 36 k-points, 144-point k-mesh for the field's response in a reduced basis, spin-polarised): 4.7 min on 16 vCPUs (AMD EPYC).", "phono3py and FourPhonon, phonon Boltzmann transport with three-phonon scattering and randomly sampled four-phonon processes, after a fit of force constants to given forces (10 atoms, 891 three-phonon q-points): 3.1 min on 16 vCPUs (AMD EPYC).", "Together these used 258 vCPU-hours."]}}